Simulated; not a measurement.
{"formula": "CuNbO3", "space_group": "P-1", "property": "orbital make-up of the electronic states", "method": {"name": "r²SCAN, with Löwdin's projections of the states", "program": "our DFT code", "known_error": "In our tests on 61 crystals, our DFT code and VASP agreed within 0.05 eV on a centre and 1 point on a share nine times in ten, but another choice of orbitals often changes a share by 10 to 60% of itself, and typically moves a centre by 0.1 eV, or by 0.3 for an early metal's d and 0.7 for a metal's p."}, "notes": ["Our DFT code projects the states on free atoms' orbitals, made orthogonal by Löwdin's method, and our own script averages over energy, so counts and shares are approximate.", "A shell's centre is the mean energy of the middle 80% of its filled states, over all its element's atoms, and its marks are the means around their 10% and 90% points. Its count includes its share of the bonds, so a formally empty shell has one too.", "What a shell has below the lowest energy that is counted, as in the 2s bands of N, O and F, is left out, so its count can be short.", "Energies are from the valence-band top, and states are counted down to −12 eV. A shell may have gaps between its marks, so its centre is a mean and needn't be a level. Weight in a distant band can pull a mark far out, and the centre too.", "The shares of the highest filled and the lowest empty state are means over any states that are degenerate with them. Those within 0.3 eV can differ, since a flatter band nearby can outweigh that state.", "The rest of the states lies in shells that aren't named, such as most elements' outer s, or in no orbital, as between the atoms. Most metals' empty p shells aren't projected on, so their neighbours' counts and shares take in part of that weight.", "The remaining notes are on the crystal's structure and ground state.", "r²SCAN binds monovalent Cu in oxides too weakly against divalent Cu and the metal, by about 0.1 eV for each Cu atom in our test against measurement. So it makes Cu₂O unstable against CuO and Cu, though the real one is stable.", "r²SCAN puts Cu's and Ag's filled d levels too high, so such a compound's gap is typically 0.8 to 1.5 eV too narrow, and can close."], "caution": "The crystal's structure or ground state is in some doubt; see the notes after the results.", "values": {"filled_shells": {"Cu 3d": {"electrons_per_atom": 9.6, "centre_eV": -1.03, "lower_mark_eV": -3.3, "upper_mark_eV": -0.4}, "Nb 4d": {"electrons_per_atom": 2.6, "centre_eV": -5.63, "lower_mark_eV": -7.2, "upper_mark_eV": -1.5}, "O 2p": {"electrons_per_atom": 4.9, "centre_eV": -4.81, "lower_mark_eV": -6.8, "upper_mark_eV": -2.7}}, "shares_within_0.3_eV_of_the_valence_band_top_percent": {"Cu 3d": 71, "O 2p": 19, "Nb 4d": 4, "the rest": 6}, "shares_within_0.3_eV_of_the_conduction_band_bottom_percent": {"Nb 4d": 74, "O 2p": 15, "Cu 3d": 3, "the rest": 7}, "shares_of_the_highest_filled_state_percent": {"Cu 3d": 68, "O 2p": 23, "Nb 4d": 3, "the rest": 6}, "shares_of_the_lowest_empty_state_percent": {"Nb 4d": 72, "O 2p": 15, "Cu 3d": 3, "the rest": 11}}, "structure": {"cell": {"a": 5.219, "b": 5.282, "c": 5.474, "alpha": 99.1, "beta": 104.48, "gamma": 116.24}, "sites": [["Cu", "2i", 0.2363, 0.2837, 0.0824], ["Nb", "2i", 0.1628, 0.8161, 0.4626], ["O", "2i", 0.0624, 0.4182, 0.3048], ["O", "2i", 0.2063, 0.1747, 0.7271], ["O", "2i", 0.4135, 0.0692, 0.2952]], "relaxed_in": "r²SCAN", "starting_structure": "a calculated one from the Alexandria database"}, "ground_state": {"method": "r²SCAN", "program": "our DFT code", "energy_above_hull_meV_per_atom": 82, "magnetic_order": "none"}, "notes_on_the_results": {"notes": ["The remaining notes are on the crystal's structure and ground state.", "Another structure of this formula, a measured one (COD 1530352) in space group C2/m, lies 49 meV per atom below the crystal."]}, "run_times": {"this_property": ["Our DFT code, r²SCAN single point with density of states (10 atoms, 180 k-points, 1,716-point k-mesh for the density of states): 27 s on 16 vCPUs (AMD EPYC)."]}}